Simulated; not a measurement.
{"property": "XPS core-level shifts at a defect", "host": "α-quartz SiO₂", "formula": "SiO2", "space_group": "P3_221", "defect": "F on a site of O next to Zr on a site of Si", "symbol": "F_O–Zr_Si(+1)", "charge": 1, "series": ["Core-level shifts of F in α-quartz SiO₂", "Core-level shifts of Zr in α-quartz SiO₂", "Core-level shifts of the host's atoms around a guest on a site of O next to Zr on a site of Si in α-quartz SiO₂"], "method": "Every value is calculated by DFT, and not measured, in the plane-wave PAW program VASP 6.6.1. The cell has 144 sites, on a lattice from r²SCAN in our DFT code, with one mean-value k-point, a cutoff of 410 eV and the PAW files F, O, Si_GW and Zr_sv. The start is the lowest state of this charge in an earlier search of many sites, shapes and spins, in r²SCAN and HSE06. Its relaxation is in the meta-GGA r²SCAN, as a closed shell. That state's bonds, charges and core levels are used to choose at most three atoms, within 5.5 Å of the defect. On that structure, r²SCAN, the screened hybrid HSE06 and the GGA PBEsol give each one's binding energy as the difference of two total energies (ΔSCF), without and with a whole core hole. Its electron leaves the cell, the valence electrons relax, and the atoms and the other core electrons are held. The hole has no spin, and there is no spin–orbit coupling. Such an energy holds a constant of the PAW file, so only its shift is given, from a reference in the same supercell. Our own code aligns each cell with the perfect one by its far atoms' core levels, and takes out the potential of a charged defect's images, as Kumagai and Oba's point charges (Phys. Rev. B 89, 195205) in the crystal's calculated static permittivity. Bader charges are from critic2, with the smooth valence density summed in the whole density's basins, so they can differ from all-electron ones. The warm-ups start from neutral atoms' density, which in a charged cell draws a harmless warning from VASP's mixer (BRMIX).", "definitions": "A positive shift is to a higher binding energy. It's that between two peaks of one sample, with one Fermi level, in the limit of few defects. A defect that moves the Fermi level also moves all the peaks together, which isn't counted. A charged defect's own potential is counted, with no screening by free carriers or by a nearby defect of the other sign. The initial-state part is from the Kohn–Sham core level in the ground state, and the screening part is the rest, which is negative where the electrons screen the hole better than at the reference. The final state is the one that an SCF with a closed shell reached, and there are no satellites, widths or intensities. Few atoms lie beside a dilute defect, so a shift doesn't show that its peak could be seen. A small v is a vacancy.", "lab_check": "This method missed its lab check, whose mark was a mean miss of 25%. On 36 shifts of a host's atom with one or two known bonds changed, r²SCAN's mean miss was 0.63 eV, or 56% of the measured shifts' mean size (59% in HSE06 and 52% in PBEsol). Of the 34 that were measured at 0.3 eV or more, it gave 33 the right sign and 1 almost no shift, but it gave the smaller shift of Si–H in silicon the wrong sign. All are lines of O, C, Si, Ge or As, so no metal's line was checked, and none was measured at a lone defect in a bulk crystal. They are of the same bond at a surface, at an interface or in a film, where its strain, screening and charge differ. Our shift was too large in 13 of the 14 where our defect was charged (mostly O–H), and too small in 15 of the 22 where it was neutral. On 6 shifts between two forms of a guest, mostly in heavily doped or implanted samples, r²SCAN's mean miss was 2.55 eV (89%), with every sign right. Most of that miss is from two shifts in SiO₂ between forms of opposite charge, which it made about 2.5 times too large.", "known_error": "In our tests in r²SCAN, a cell about twice as large moved 35 shifts at 16 charged defects by a mean 0.02 eV (1.5% of their mean size) and at most 0.08, and 12 shifts at 6 neutral ones by a mean 0.04 eV (6%) and at most 0.15, at a deep defect in silicon. A cutoff of 600 eV with harder PAW files for the light elements moved 20 shifts by a mean 0.01 eV (0.7%). Like atoms' core levels in the perfect cells differ by up to 0.04 eV, and mostly by under 0.01, so a shift of under 0.1 eV means little. Searching 61 defects again, with three times the random moves, found a lower state at 7 of their 183 stable charges (4%).", "lines": [{"line": "F 1s", "atom": "F1", "which": "the defect's own F", "neighbours_in_r²SCAN": "1 Si at 1.59 Å", "Bader_charge_in_r²SCAN_e": -0.84, "against": "the line of F_O(+1) in the same crystal", "shift_eV": {"r²SCAN": -3.25, "HSE06": -3.26, "PBEsol": -3.12}, "agreement_between_methods": "The three methods agree on the sign. They span 0.14 eV, or 4% of their mean size.", "parts_in_r²SCAN_eV": {"initial_state": -3.47, "screening": 0.22}, "alignment_and_images_included_in_r²SCAN_eV": 0.01, "reference_sites_in_r²SCAN": [{"neighbours": "2 Si at 1.74 to 1.77 Å", "Bader_charge_e": -0.88}]}, {"line": "Zr 3d", "atom": "Zr2", "which": "the defect's own Zr", "neighbours_in_r²SCAN": "6 O at 1.90 to 2.83 Å", "Bader_charge_in_r²SCAN_e": 2.63, "against": "the line of Zr_Si(0) in the same crystal", "shift_eV": {"r²SCAN": 1.59, "HSE06": 1.62, "PBEsol": 1.51}, "agreement_between_methods": "The three methods agree on the sign. They span 0.11 eV, or 7% of their mean size.", "parts_in_r²SCAN_eV": {"initial_state": 1.74, "screening": -0.15}, "alignment_and_images_included_in_r²SCAN_eV": 0.67, "reference_sites_in_r²SCAN": [{"neighbours": "4 O at 1.93 to 1.94 Å", "Bader_charge_e": 2.63}]}, {"line": "O 1s", "atom": "O5", "which": "the O whose bonds the defect changes most, or one of several such, which is on or near a site of its own, 1.9 Å from the nearest part of the defect", "neighbours_in_r²SCAN": "1 Si at 1.62 Å and 1 Zr at 1.90 Å", "Bader_charge_in_r²SCAN_e": -1.4, "against": "the line of O in the perfect crystal", "shift_eV": {"r²SCAN": -0.11, "HSE06": -0.1, "PBEsol": -0.06}, "agreement_between_methods": "The three methods don't settle the sign, as at least one is within 0.1 eV of zero. They span 0.05 eV.", "parts_in_r²SCAN_eV": {"initial_state": 0.64, "screening": -0.75}, "alignment_and_images_included_in_r²SCAN_eV": 0.74, "reference_sites_in_r²SCAN": [{"neighbours": "2 Si at 1.61 to 1.62 Å", "Bader_charge_e": -1.62}]}], "structure_in_r²SCAN": {"shape": "One F lies on a 2-fold site of O, with 1 Si at 1.59 Å. One Zr lies between the sites, with 6 O at 1.90 to 2.83 Å. A 4-fold site of Si is empty, 1.78 Å from the F and 1.48 Å from the Zr. Those two atoms are 3.22 Å apart.", "largest_force_eV_per_Å": 0.03, "triplet_above_the_closed_shell_at_this_structure_and_k_point_eV": 6.12, "nearest_and_most_shifted_atoms": {"columns": "atom, x, y and z (Å from the defect's middle), Bader charge (e), and initial-state shift (eV; F 1s, O 1s, Si 2p and Zr 3d) from its own site in the perfect crystal, or for one of the defect's own atoms from its reference", "rows": ["F1 -0.983 0.725 -1.128 -0.84 -3.47", "Zr2 0.914 -0.820 0.968 +2.63 +1.74", "Si3 -2.435 0.419 -1.691 +3.24 +0.78", "O4 0.487 0.965 1.590 -1.41 +0.57", "O5 1.780 -0.388 -0.665 -1.40 +0.64", "O6 -0.882 -1.482 0.632 -1.41 +0.50", "O7 2.594 -0.660 2.537 -1.61 +2.23", "O8 2.462 -2.727 1.211 -1.61 +2.06", "O9 -2.970 1.785 -2.350 -1.61 +0.57", "O10 -3.369 -0.058 -0.469 -1.61 +0.64", "O11 -2.349 -0.727 -2.819 -1.61 +0.64", "O12 -0.346 -2.446 2.905 -1.62 +1.31", "Si13 -1.644 -2.044 1.943 +3.21 +0.71", "Si14 3.634 -1.830 1.964 +3.22 +1.62", "Si15 1.192 2.341 2.064 +3.22 +0.54", "O16 0.168 1.169 -4.028 -1.62 +0.46", "Si17 2.605 0.440 3.825 +3.22 +1.16", "O18 4.564 -1.230 0.816 -1.61 +1.12", "Si19 2.492 -4.040 0.157 +3.23 +1.18", "O20 4.413 -2.555 3.135 -1.61 +1.25"]}, "references": {"F_O(+1)": "One F lies on a 2-fold site of O, with 2 Si at 1.74 to 1.77 Å.", "Zr_Si(0)": "One Zr lies on a 4-fold site of Si, with 4 O at 1.93 to 1.94 Å."}, "primitive_cell_Å": ["4.9192 0.0000 0.0000", "-2.4596 4.2602 0.0000", "0.0000 0.0000 5.4160"], "supercell_matrix": [[-2, 1, 0], [-2, -3, 0], [2, 1, 2]], "nearest_image_Å": 13}, "run_times": ["r²SCAN relaxation in VASP, with core levels and a triplet's single point, 3 runs (144 atoms): 1,203 to 1,418 s each on 16 vCPUs (AMD EPYC, Intel Xeon).", "r²SCAN relaxation of the perfect cell in VASP, with core levels and Bader charges (144 atoms): 271 s on 16 vCPUs (Intel Xeon).", "r²SCAN single point in VASP, and its Bader charges in critic2, 4 runs (144 atoms): 190 to 233 s each on 16 vCPUs (AMD EPYC, Intel Xeon).", "r²SCAN single points without a core hole and with each, in VASP, from a semilocal warm-up, 4 runs (144 atoms): 193 to 771 s each on 16 vCPUs (AMD EPYC).", "HSE06 single point without a core hole, in VASP, from a semilocal warm-up, 4 runs (144 atoms): 603 to 994 s each on 16 vCPUs (AMD EPYC).", "HSE06 single point with a core hole, in VASP, from a semilocal warm-up, 6 runs (144 atoms): 577 to 1,294 s each on 16 vCPUs (AMD EPYC, Intel Xeon).", "PBEsol single points without a core hole and with each, in VASP, from a semilocal warm-up, 4 runs (144 atoms): 118 to 512 s each on 16 vCPUs (AMD EPYC).", "PBEsol single point without a core hole, in VASP, from a semilocal warm-up (144 atoms): 74 s on 16 vCPUs (Intel Xeon)."]}